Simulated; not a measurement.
{"material": "amorphous SiO₂/largely crystalline HfO₂ with an oxide layer of 50% Cs and 50% Te", "family": "dipole layers between amorphous silica and largely crystalline hafnia", "design": {"dopant": "Te", "codopant": "Cs", "share": 50}, "added_cations_1e14_per_cm2": {"Cs": 3.63, "Te": 3.63}, "method": "Learned potentials made this structure. NEP89 quenched the two films, and PET-MAD relaxed them, and then, with every mass set to 25 u, melted the middle of the stack at 5000 K, held it at 3200 K for 4.5 ps, cooled it to 1400 K in 9 ps and then to 100 K, and relaxed it. r²SCAN at 500 eV (PAW, Γ point, dipole correction) then relaxed it for up to 12 steps, towards 0.12 eV/Å. Atoms tagged 0 stayed where the potentials put them, and those tagged 2 moved as one body. The undoped stacks' and crystalline oxides' values were calculated beforehand in the DFT code, with the same PAW files. A threshold shift is the vacuum step of a blank, which is the same stack with a layer of HfO₂, less this stack's.", "check_against_measurements": "This method missed its check: for six elements, differences between mean shifts were 0.32 V off, where 0.25 was allowed and predicting no change gives 0.44. That supports a large change's direction, and not its size. The other quantities are unchecked. No measured shift was compared for Cs. No measured shift was compared for Te.", "limits": "There is no silicon channel, gate metal or fixed charge, and the layer was put at the interface by hand. The potentials have no explicit long-range electrostatics. PET-MAD's energies favour large dipoles more than r²SCAN's do, so it probably exaggerates differences between layers. The slab's free faces can set its gap. The melt's height is fixed by an assumed volume for each oxide, which the added thickness mostly repeats.", "note": "This is one small glass. Its step scatters from glass to glass by 0.6 to 1.2 V, depending on the layer, so only the mean of many is a prediction. A state's shares are as the DFT code divides it among the atoms, and another division would give other shares.", "zero_of_the_shifts": "The blank only adds HfO₂ to HfO₂, which should shift nothing, yet its vacuum step lies 0.26 ± 0.05 V from that of the stack with no layer, for an unknown cause. So the zero of these shifts is unsure by about that much, and those from the blank were mostly more negative than the measured ones.", "threshold_shift_of_all_cells_V": {"mean": -1.445, "standard_error": 0.093, "cells": 127, "mean_from_the_stack_with_no_layer": -1.183}, "r2SCAN": {"vacuum_step_hafnia_less_silica_eV": 0.613, "slab_gap_eV": 1.592, "highest_filled_state_shares": {"Si": 0.0, "O": 0.93, "Hf": 0.06, "Te": 0.0, "Cs": 0.0}, "lowest_empty_state_shares": {"Si": 0.03, "O": 0.43, "Hf": 0.0, "Te": 0.52, "Cs": 0.01}, "threshold_shift_V": -2.634, "largest_force_left_eV_per_angstrom": 0.116, "dopants": {"Cs": {"effective_coordination_number": 4.76, "oxygen_bond_angstrom": 2.999, "share_of_its_oxygens_on_Si": 0.58, "share_of_its_oxygens_on_Hf": 0.47}, "Te": {"effective_coordination_number": 2.98, "oxygen_bond_angstrom": 1.901, "share_of_its_oxygens_on_Si": 0.31, "share_of_its_oxygens_on_Hf": 0.54}}, "Si_O_Si_bridges": 43, "oxygens_on_one_Si": 10, "O_O_bonds": 0}, "structure_from_the_learned_potentials": {"cell_angstrom": [10.5, 10.5, 30.0], "elements": "Si O O Si O O Si O O O O O O O O O O O Si Si O Si O O O O Si Si O O Si O O Si Si O Si O Si Si O O O O Si Si O O O O O O O Si Si O O O Si Si Si O O Si O O O Si O O O Si O Hf Hf O Hf O O O Hf O O Hf O O O O O O Hf Hf Hf O O O O Hf O Hf Hf O O Hf Hf O O Hf O Hf Hf O Hf O Hf O Hf O O O O O Hf O O Hf O O O Hf O O O O O O O O O O O Hf O Hf Te O O Te Te O O O Cs O Te Cs O O O O Cs Cs", "tags": "110110010111001001101111011001000100010100000111100100100011011010001010111222122112212221121211222211121221122221121111221122121121211221221112111111111111111111", "positions_angstrom": [[4.87, 9.371, 17.393], [3.752, 6.886, 9.513], [6.627, 9.704, 5.256], [9.67, 2.363, 11.872], [9.932, 5.581, 14.434], [6.718, 4.893, 7.45], [4.509, 2.993, 8.163], [5.886, 2.891, 8.981], [7.6, 8.615, 7.548], [0.9, 10.059, 10.079], [2.642, 0.147, 12.022], [6.148, 8.462, 9.709], [5.556, 5.339, 5.112], [1.045, 4.351, 5.773], [3.935, 9.635, 9.657], [8.348, 3.036, 8.113], [1.243, 9.675, 5.387], [7.309, 4.534, 10.171], [0.36, 6.008, 10.935], [0.204, 8.68, 6.163], [5.566, 4.905, 18.574], [5.536, 7.119, 12.775], [0.17, 1.082, 12.112], [9.291, 5.851, 11.326], [4.457, 6.346, 7.232], [8.12, 2.003, 12.125], [4.586, 8.197, 10.042], [7.862, 9.688, 6.333], [9.864, 2.401, 6.076], [1.009, 4.786, 10.063], [4.021, 10.445, 8.272], [7.293, 3.114, 5.665], [2.915, 6.08, 5.139], [0.778, 3.213, 9.702], [3.371, 5.82, 8.295], [4.822, 3.277, 6.583], [7.117, 3.914, 8.693], [8.972, 9.112, 9.642], [1.555, 5.878, 6.029], [7.804, 5.967, 10.736], [3.652, 4.265, 8.712], [3.831, 10.454, 5.152], [1.917, 5.953, 7.61], [3.85, 1.557, 8.362], [6.113, 4.17, 6.111], [1.425, 0.692, 11.128], [7.979, 6.77, 9.347], [1.067, 5.846, 12.388], [5.736, 8.507, 13.65], [1.891, 1.73, 6.005], [5.171, 9.845, 7.291], [1.818, 2.121, 10.381], [8.015, 0.734, 6.821], [0.844, 2.901, 6.509], [0.507, 4.727, 13.562], [9.223, 9.119, 5.655], [2.683, 10.059, 7.437], [0.941, 3.118, 8.123], [0.062, 8.855, 9.385], [7.655, 8.318, 9.103], [2.395, 0.167, 5.95], [4.438, 8.076, 11.68], [1.706, 4.068, 14.323], [8.362, 2.306, 6.642], [0.531, 7.436, 10.124], [4.749, 7.971, 5.233], [0.517, 7.113, 5.772], [4.431, 6.442, 5.618], [10.126, 3.586, 12.776], [0.293, 8.938, 7.77], [9.843, 2.78, 10.303], [5.069, 9.499, 5.692], [10.448, 0.432, 21.213], [9.112, 3.766, 19.481], [7.885, 9.714, 16.114], [3.734, 9.132, 23.068], [4.852, 7.384, 23.357], [6.217, 0.381, 24.829], [2.34, 7.342, 20.356], [3.733, 5.637, 23.069], [4.849, 0.383, 23.354], [6.791, 7.115, 19.656], [4.752, 5.968, 13.425], [7.515, 9.126, 24.458], [3.734, 2.135, 23.067], [10.341, 6.95, 16.946], [8.985, 5.63, 23.069], [6.261, 2.127, 22.871], [8.659, 0.377, 24.88], [8.533, 8.241, 14.862], [8.769, 6.524, 15.702], [2.267, 9.131, 24.462], [1.335, 5.706, 20.84], [3.41, 3.885, 24.881], [5.066, 7.349, 21.33], [5.032, 3.829, 21.248], [8.659, 3.875, 24.878], [4.849, 3.886, 23.355], [8.664, 7.379, 24.886], [7.512, 2.126, 24.455], [9.36, 0.306, 19.405], [8.121, 9.595, 12.022], [2.64, 2.117, 19.069], [2.264, 2.133, 24.457], [6.417, 6.639, 17.67], [0.968, 3.883, 24.831], [8.986, 9.126, 23.068], [1.237, 8.974, 20.771], [2.269, 3.988, 20.882], [10.103, 7.378, 23.36], [10.099, 3.878, 23.355], [1.015, 9.122, 22.877], [7.514, 5.627, 24.458], [10.216, 3.797, 21.209], [6.267, 8.957, 20.658], [3.416, 7.385, 24.888], [1.316, 2.24, 20.636], [3.516, 10.254, 17.541], [2.891, 8.824, 14.236], [8.139, 0.526, 14.548], [6.263, 9.125, 22.874], [6.222, 7.379, 24.831], [3.84, 0.659, 19.369], [5.319, 0.491, 21.093], [6.218, 3.881, 24.829], [2.264, 5.634, 24.461], [5.366, 9.544, 18.964], [1.011, 2.127, 22.873], [6.952, 5.688, 16.017], [6.409, 2.321, 20.835], [6.262, 5.628, 22.873], [10.416, 7.356, 21.289], [1.012, 5.627, 22.875], [0.172, 5.421, 19.191], [2.522, 0.118, 20.721], [3.41, 0.384, 24.879], [8.984, 2.126, 23.065], [8.155, 1.892, 20.11], [0.973, 7.378, 24.836], [0.968, 0.383, 24.83], [8.023, 9.584, 20.235], [5.945, 5.569, 20.758], [8.413, 5.543, 18.239], [10.1, 0.377, 23.355], [4.089, 9.677, 13.211], [5.933, 10.068, 16.387], [4.85, 7.774, 17.139], [9.586, 7.028, 18.693], [6.008, 3.312, 17.53], [5.486, 2.112, 18.947], [0.279, 9.338, 19.101], [10.446, 2.229, 19.081], [3.828, 3.696, 12.233], [7.476, 4.264, 20.612], [7.267, 0.421, 12.875], [1.188, 1.718, 16.343], [6.788, 6.642, 11.799], [7.805, 3.13, 17.758], [8.938, 0.167, 17.413], [7.882, 7.957, 17.298], [0.141, 8.703, 13.161], [2.706, 6.3, 15.837]]}, "structure_after_r2SCAN": {"cell_angstrom": [10.5, 10.5, 30.0], "elements": "Si O O Si O O Si O O O O O O O O O O O Si Si O Si O O O O Si Si O O Si O O Si Si O Si O Si Si O O O O Si Si O O O O O O O Si Si O O O Si Si Si O O Si O O O Si O O O Si O Hf Hf O Hf O O O Hf O O Hf O O O O O O Hf Hf Hf O O O O Hf O Hf Hf O O Hf Hf O O Hf O Hf Hf O Hf O Hf O Hf O O O O O Hf O O Hf O O O Hf O O O O O O O O O O O Hf O Hf Te O O Te Te O O O Cs O Te Cs O O O O Cs Cs", "tags": "110110010111001001101111011001000100010100000111100100100011011010001010111222122112212221121211222211121221122221121111221122121121211221221112111111111111111111", "positions_angstrom": [[5.751, 9.275, 18.08], [3.766, 6.862, 9.52], [6.627, 9.704, 5.256], [10.005, 2.488, 12.104], [10.409, 5.699, 14.545], [6.718, 4.893, 7.45], [4.509, 2.993, 8.163], [5.886, 2.898, 8.985], [7.6, 8.615, 7.548], [0.922, 10.112, 10.076], [2.853, 0.142, 11.877], [6.197, 8.383, 9.682], [5.556, 5.339, 5.112], [1.045, 4.351, 5.773], [3.993, 9.595, 9.631], [8.348, 3.036, 8.113], [1.243, 9.675, 5.387], [7.352, 4.554, 10.152], [0.485, 6.051, 10.918], [0.204, 8.68, 6.163], [6.441, 4.802, 19.21], [5.755, 7.159, 12.743], [0.429, 1.137, 12.199], [9.426, 5.781, 11.294], [4.457, 6.346, 7.232], [8.542, 2.228, 12.745], [4.636, 8.155, 10.024], [7.862, 9.688, 6.333], [9.864, 2.401, 6.076], [1.112, 4.819, 10.037], [4.021, 10.445, 8.272], [7.293, 3.114, 5.665], [2.915, 6.08, 5.139], [0.839, 3.237, 9.729], [3.371, 5.82, 8.295], [4.822, 3.277, 6.583], [7.117, 3.914, 8.693], [8.977, 9.135, 9.687], [1.555, 5.878, 6.029], [7.954, 5.958, 10.698], [3.652, 4.265, 8.712], [3.831, 10.454, 5.152], [1.917, 5.953, 7.61], [3.85, 1.557, 8.362], [6.113, 4.17, 6.111], [1.571, 0.717, 11.108], [8.124, 6.754, 9.296], [1.277, 6.046, 12.319], [5.946, 8.56, 13.568], [1.891, 1.73, 6.005], [5.171, 9.845, 7.291], [1.917, 2.143, 10.33], [8.015, 0.734, 6.821], [0.844, 2.901, 6.509], [0.992, 4.944, 13.603], [9.223, 9.119, 5.655], [2.683, 10.059, 7.437], [0.941, 3.118, 8.123], [0.081, 8.898, 9.402], [7.712, 8.29, 9.095], [2.395, 0.167, 5.95], [4.553, 8.044, 11.668], [2.317, 4.474, 14.276], [8.362, 2.306, 6.642], [0.571, 7.478, 10.09], [4.749, 7.971, 5.233], [0.517, 7.113, 5.772], [4.431, 6.442, 5.618], [10.726, 3.701, 12.833], [0.293, 8.938, 7.77], [9.949, 2.838, 10.482], [5.069, 9.499, 5.692], [11.328, 0.336, 21.901], [9.946, 3.626, 20.179], [8.746, 9.697, 16.774], [4.622, 9.032, 23.771], [5.74, 7.284, 24.06], [7.105, 0.281, 25.532], [3.176, 7.204, 21.008], [4.621, 5.537, 23.771], [5.737, 0.283, 24.057], [7.612, 7.035, 20.3], [5.088, 5.96, 13.433], [8.403, 9.026, 25.16], [4.622, 2.035, 23.769], [11.116, 6.564, 17.349], [9.873, 5.53, 23.771], [7.149, 2.027, 23.573], [9.547, 0.277, 25.582], [9.335, 8.328, 15.396], [9.509, 6.531, 16.097], [3.154, 9.031, 25.164], [2.161, 5.591, 21.522], [4.298, 3.785, 25.583], [5.956, 7.249, 22.031], [5.906, 3.748, 21.938], [9.547, 3.775, 25.581], [5.737, 3.786, 24.057], [9.552, 7.279, 25.588], [8.4, 2.026, 25.158], [10.241, 0.183, 20.107], [8.428, 9.906, 12.51], [3.492, 1.946, 19.823], [3.152, 2.033, 25.159], [7.316, 6.55, 18.336], [1.856, 3.783, 25.533], [9.874, 9.026, 23.771], [2.089, 8.84, 21.456], [3.125, 3.895, 21.582], [10.991, 7.278, 24.063], [10.987, 3.778, 24.058], [1.903, 9.022, 23.58], [8.402, 5.527, 25.16], [11.08, 3.734, 21.881], [7.142, 8.859, 21.357], [4.304, 7.285, 25.59], [2.165, 2.166, 21.351], [4.386, 10.136, 18.23], [3.312, 9.24, 14.277], [8.883, 0.565, 15.156], [7.15, 9.025, 23.576], [7.11, 7.279, 25.534], [4.71, 0.494, 20.106], [6.207, 0.378, 21.784], [7.106, 3.781, 25.532], [3.152, 5.534, 25.163], [6.261, 9.45, 19.638], [1.899, 2.027, 23.575], [7.819, 5.624, 16.625], [7.264, 2.226, 21.544], [7.15, 5.528, 23.575], [11.265, 7.233, 21.963], [1.9, 5.527, 23.578], [1.096, 5.257, 19.763], [3.464, -0.128, 21.452], [4.298, 0.284, 25.582], [9.872, 2.026, 23.768], [9.01, 1.784, 20.799], [1.86, 7.278, 25.538], [1.856, 0.283, 25.533], [8.902, 9.457, 20.908], [6.828, 5.477, 21.461], [9.237, 5.442, 19.013], [10.988, 0.277, 24.058], [4.433, 9.798, 13.006], [6.804, 9.99, 17.068], [5.738, 7.679, 17.789], [10.56, 6.796, 19.163], [6.836, 3.186, 18.232], [6.324, 2.018, 19.651], [1.212, 9.314, 19.762], [11.304, 2.125, 19.78], [4.179, 3.588, 12.376], [8.332, 4.141, 21.316], [7.788, 0.649, 13.633], [2.058, 1.321, 17.219], [6.983, 6.727, 11.728], [8.632, 3.022, 18.448], [9.836, 0.087, 18.072], [8.772, 7.857, 17.836], [0.5, 8.783, 13.289], [3.534, 6.513, 15.985]]}, "run_times": ["melt and quench of 2 cells with the learned potential PET-MAD, 64 runs (162 atoms): 2,031 to 5,428 s each on 4 vCPUs (AMD EPYC, Intel Xeon).", "r²SCAN relaxation, 127 runs (162 atoms): 138 to 1,164 s each on 16 vCPUs (AMD EPYC, Intel Xeon).", "HSE06 single point, 4 runs (162 atoms): 661 to 1,314 s each on 16 vCPUs (AMD EPYC, Intel Xeon)."]}